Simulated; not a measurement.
{"material": "amorphous C₆₄H₃₆ at 2.759 g/cm³", "family": "covalent amorphous films", "design": {"base": "C", "second": "H", "second_percent": 36, "third": null, "third_percent": 0, "fourth": null, "fourth_percent": 0, "packing": 105}, "nominal_atomic_percent": {"C": 64.0, "H": 36.0}, "method": "One cell of this glass, which learned potentials quenched from the melt and DFT then relaxed. One cell's values scatter about the glass's. Springs hindered gas molecules from forming while it was hot, and where there is Si they also hinder any O from bonding to C or H. The density is an input. So fast a quench leaves far more dangling bonds than a real film has, and the composition may really crystallise or unmix. VASP then calculated the cells in r²SCAN+rVV10 at one k-point, without spin. A cell counts as relaxed if no force is over 0.15 eV/Å. A learned potential proposes how the ions follow a strain or a field, and directions in which it slides are pinned. That can leave one cell's modulus a fifth too high. The moduli are Voigt's averages, an upper bound. Neighbours are counted within 0.4 Å of the sum of their covalent radii but not across four-membered rings, and their means are over the atoms other than hydrogen. The mean bond length averages each kind of bond's median, and leaves out bonds to hydrogen. The formation energy is from the elements' crystals and molecules, whose runs had their own cutoff and k-meshes, with no correction. The electrons' responses are plain r²SCAN's. The spectrum is of independent electrons on a finer mesh, with the empty bands raised by HSE06's shift. The index is at 633 nm, from ε∞ in a finite field, with that spectrum's dispersion. A defect's absorption can pull a cell's index below √ε∞.", "check_against_measurements": {"summary": "Against measurements on deposited films, at their measured densities, this method's mean error, and its root-mean-square error in a change, were: Young's modulus 15% high and 31% (9 cases, and 4 with no value); index 31% high and 76% (10 cases, and 7 with no value); dielectric constant κ 4% low and 23% (13 cases, and 1 with no value). Over amorphous materials of all sorts, they were 1% high and 2% for 50 bond lengths, and 1% high and 13% for 53 coordination numbers. The index did no better than predicting no change. No formation energy or thermal conductivity was compared.", "properties": {"Young's modulus": {"bar": "missed, with an error in a change of 31%, against a bar of 22% and 143% for predicting no change", "least_change_taken_as_resolved": "37%"}, "dielectric constant κ": {"bar": "missed, with an error in a change of 23%, against a bar of 15% and 40% for predicting no change", "least_change_taken_as_resolved": "27%"}, "mean bond length": {"bar": "missed, with an error in a change of 2.7% among films, against a bar of 2% and 22% for predicting no change", "least_change_taken_as_resolved": "4%"}, "mean coordination number": {"bar": "missed, with an error in a change of 13% (15% among films), against a bar of 10% and 69% for predicting no change", "least_change_taken_as_resolved": "17%"}}, "failed": {"refractive index": "an error in a change of 76%, against a bar of 3.5% and 18% for predicting no change"}}, "atoms_in_the_cell": {"C": 86, "H": 48}, "density_g_per_cm3": 2.759, "youngs_modulus_gpa": 588.614, "mean_coordination": 3.802, "mean_bond_length_angstrom": 1.506, "formation_energy_ev_per_atom": 0.31, "pressure_gpa": 35.339, "bulk_modulus_gpa": 352.355, "shear_modulus_gpa": 240.923, "hse06_gap_between_levels_at_gamma_ev": 1.893, "failures": ["It gave no response to a field. Its ε∞ was very uneven or far too large, as a level in the gap can make it, and is left out."], "structure_from_the_learned_potential": {"cubic_cell_side_angstrom": 8.666, "positions_angstrom": {"C": [[2.888, 7.229, 1.165], [1.221, 5.926, 8.603], [1.86, 2.049, 0.873], [5.143, 6.745, 0.575], [1.786, 6.979, 7.591], [7.554, 1.844, 6.459], [4.068, 8.635, 4.447], [0.608, 5.127, 4.497], [8.486, 6.319, 0.22], [2.538, 3.398, 0.88], [3.196, 4.923, 2.823], [6.815, 1.287, 0.049], [1.236, 6.266, 3.669], [0.222, 0.364, 7.98], [6.064, 0.083, 8.135], [4.067, 8.11, 6.849], [3.637, 7.409, 2.43], [5.242, 6.027, 6.604], [3.836, 6.902, 0.105], [4.278, 1.645, 7.668], [1.632, 4.041, 4.645], [3.274, 6.853, 7.415], [6.428, 7.946, 4.001], [6.541, 0.949, 5.904], [2.401, 3.793, 8.035], [0.376, 2.39, 0.812], [7.523, 6.939, 4.082], [7.815, 5.415, 1.23], [6.136, 7.614, 0.34], [5.286, 3.845, 4.129], [3.793, 3.145, 6.047], [2.329, 0.865, 1.654], [3.561, 2.171, 3.935], [6.387, 3.881, 6.362], [3.778, 1.825, 6.412], [3.772, 5.677, 6.536], [5.86, 2.159, 0.768], [1.123, 4.532, 8.0], [1.575, 8.397, 8.135], [2.127, 5.961, 1.109], [7.6, 3.235, 4.333], [4.871, 2.597, 8.419], [8.048, 4.566, 3.822], [6.864, 0.635, 4.426], [0.183, 1.21, 6.711], [1.929, 8.314, 0.908], [0.387, 0.12, 3.115], [5.302, 5.723, 1.656], [6.987, 5.594, 3.603], [4.561, 0.309, 7.999], [7.393, 4.21, 0.496], [6.311, 3.481, 1.272], [8.259, 1.112, 0.511], [6.219, 2.909, 3.936], [5.138, 7.557, 4.691], [8.651, 3.553, 8.576], [6.408, 8.374, 6.685], [4.588, 1.205, 3.85], [7.575, 3.187, 5.882], [3.537, 0.428, 5.831], [8.369, 0.87, 4.265], [2.29, 1.795, 3.779], [0.133, 7.262, 3.277], [4.674, 6.202, 4.205], [1.932, 0.524, 3.101], [5.289, 7.488, 6.214], [6.171, 5.216, 5.817], [8.101, 0.546, 1.934], [3.006, 4.542, 4.277], [3.388, 5.838, 4.979], [5.892, 1.562, 3.834], [2.927, 8.029, 3.611], [4.656, 3.926, 8.321], [6.713, 5.892, 2.149], [3.652, 4.239, 7.191], [8.623, 2.281, 4.062], [3.684, 3.823, 1.811], [1.849, 5.493, 2.472], [2.328, 6.912, 4.48], [0.422, 0.372, 5.493], [3.933, 3.456, 4.59], [4.991, 4.343, 1.1], [7.863, 6.206, 7.57], [1.267, 2.81, 3.825], [4.242, 6.08, 2.769], [5.75, 5.202, 4.386]], "H": [[0.963, 1.974, 6.747], [7.051, 1.916, 7.662], [6.836, 4.671, 8.38], [1.26, 3.192, 2.799], [7.067, 7.461, 0.779], [0.061, 2.681, 1.81], [7.94, 5.205, 7.221], [3.97, 2.934, 2.355], [0.895, 4.684, 6.955], [8.635, 5.176, 1.857], [2.283, 0.365, 7.628], [5.378, 1.581, 1.566], [1.319, 6.813, 6.643], [8.578, 6.981, 2.273], [4.117, 0.09, 0.294], [2.116, 1.681, 8.558], [8.487, 3.689, 6.167], [8.51, 7.327, 0.579], [8.206, 8.24, 7.801], [1.881, 7.363, 5.335], [1.205, 4.639, 2.406], [2.48, 0.355, 5.841], [7.813, 6.877, 5.113], [6.588, 3.428, 2.303], [7.329, 7.872, 6.57], [5.521, 3.251, 6.175], [6.118, 8.076, 2.971], [8.357, 3.072, 7.683], [4.468, 8.081, 2.193], [6.441, 3.896, 7.415], [8.373, 6.785, 6.828], [0.19, 8.003, 5.676], [2.173, 2.861, 7.542], [7.524, 1.368, 2.344], [8.369, 4.235, 2.852], [1.721, 3.963, 1.276], [5.462, 5.869, 7.64], [1.037, 7.973, 1.397], [2.904, 5.281, 0.76], [3.415, 0.971, 1.666], [7.115, 5.711, 5.823], [0.357, 5.526, 5.474], [5.609, 1.478, 5.917], [1.432, 0.422, 5.184], [6.767, 6.955, 2.162], [6.847, 6.481, 7.604], [1.693, 3.694, 5.672], [7.378, 8.429, 1.91]]}}, "structure_relaxed_by_dft": {"cubic_cell_side_angstrom": 8.666, "positions_angstrom": {"C": [[2.847, 7.23, 1.201], [1.234, 5.928, 8.605], [1.847, 2.055, 0.901], [5.151, 6.792, 0.622], [1.805, 6.983, 7.599], [7.626, 1.849, 6.399], [4.067, 8.634, 4.426], [0.609, 5.126, 4.52], [8.496, 6.334, 0.2], [2.532, 3.404, 0.9], [3.189, 4.92, 2.843], [6.803, 1.32, 0.047], [1.239, 6.264, 3.688], [0.229, 0.391, 7.988], [6.068, 0.087, 8.139], [4.091, 8.113, 6.775], [3.609, 7.404, 2.451], [5.259, 6.017, 6.609], [3.846, 7.146, 0.143], [4.194, 1.595, 7.725], [1.633, 4.044, 4.683], [3.297, 6.901, 7.411], [6.429, 7.951, 3.983], [6.557, 0.965, 5.918], [2.389, 3.793, 8.059], [0.364, 2.401, 0.873], [7.524, 6.941, 4.074], [7.789, 5.422, 1.187], [6.139, 7.624, 0.353], [5.295, 3.844, 4.13], [3.766, 3.131, 6.068], [2.33, 0.86, 1.663], [3.553, 2.176, 3.926], [6.36, 3.841, 6.356], [3.707, 1.822, 6.423], [3.783, 5.684, 6.573], [5.814, 2.143, 0.817], [1.113, 4.528, 8.023], [1.575, 8.394, 8.15], [2.142, 5.958, 1.11], [7.616, 3.219, 3.942], [4.799, 2.558, 8.493], [8.065, 4.593, 3.776], [6.861, 0.637, 4.428], [0.237, 1.216, 6.702], [1.902, 8.311, 0.931], [0.379, 0.128, 3.109], [5.283, 5.742, 1.649], [6.99, 5.601, 3.582], [4.622, 0.325, 7.86], [7.379, 4.208, 0.463], [6.287, 3.492, 1.253], [8.258, 1.126, 0.539], [6.225, 2.917, 3.915], [5.148, 7.556, 4.666], [0.001, 3.554, 8.619], [6.43, 8.376, 6.681], [4.584, 1.201, 3.827], [7.596, 3.159, 6.205], [3.531, 0.428, 5.797], [8.361, 0.882, 4.244], [2.282, 1.799, 3.799], [0.138, 7.26, 3.286], [4.68, 6.202, 4.205], [1.93, 0.526, 3.105], [5.316, 7.479, 6.179], [6.175, 5.185, 5.811], [8.09, 0.512, 1.929], [3.01, 4.541, 4.301], [3.398, 5.838, 4.996], [5.877, 1.556, 3.854], [2.919, 8.028, 3.628], [4.649, 3.885, 8.328], [6.706, 5.897, 2.125], [3.643, 4.233, 7.223], [8.587, 2.308, 3.98], [3.683, 3.831, 1.826], [1.854, 5.489, 2.493], [2.33, 6.909, 4.5], [0.442, 0.401, 5.468], [3.932, 3.447, 4.605], [4.98, 4.348, 1.097], [7.887, 6.23, 7.545], [1.273, 2.826, 3.848], [4.233, 6.08, 2.775], [5.761, 5.203, 4.38]], "H": [[1.029, 1.969, 6.74], [6.939, 1.958, 7.853], [6.856, 4.618, 8.3], [1.302, 3.197, 2.821], [7.09, 7.441, 0.721], [0.042, 2.683, 1.871], [7.932, 5.217, 7.231], [3.995, 2.938, 2.35], [0.872, 4.674, 6.978], [8.628, 5.167, 1.782], [2.297, 0.363, 7.659], [5.385, 1.58, 1.649], [1.338, 6.806, 6.65], [8.594, 6.958, 2.284], [4.046, 8.328, 0.151], [2.062, 1.685, 8.58], [8.515, 3.71, 6.184], [8.521, 7.336, 0.566], [8.204, 8.278, 7.795], [1.881, 7.353, 5.359], [1.218, 4.637, 2.434], [2.476, 0.297, 5.825], [7.794, 6.865, 5.114], [6.611, 3.468, 2.258], [7.361, 7.895, 6.557], [5.562, 3.171, 6.114], [6.135, 8.099, 2.947], [8.389, 3.043, 7.736], [4.427, 8.091, 2.215], [6.173, 3.891, 7.417], [8.421, 6.782, 6.799], [0.222, 8.025, 5.624], [2.17, 2.864, 7.562], [7.43, 1.269, 2.335], [8.493, 4.417, 2.806], [1.728, 3.969, 1.305], [5.498, 5.876, 7.648], [0.999, 7.998, 1.401], [2.929, 5.306, 0.775], [3.419, 0.956, 1.645], [7.128, 5.657, 5.824], [0.343, 5.525, 5.494], [5.627, 1.501, 5.962], [1.446, 0.464, 5.134], [6.773, 6.955, 2.137], [6.876, 6.516, 7.572], [1.698, 3.712, 5.716], [7.439, 8.34, 1.853]]}}, "run_times": ["melt and quenches on learned NEPs in LAMMPS, and an anneal on PET-MAD-S 1.6, 6 runs (133 to 134 atoms): 10,232 to 16,653 s each on 4 vCPUs (AMD EPYC).", "r²SCAN+rVV10 relaxation in VASP, 6 runs (133 to 134 atoms): 186 to 2,635 s each on 16 vCPUs (AMD EPYC, Intel Xeon).", "r²SCAN response to a field in VASP, 2 runs (133 to 134 atoms): 786 to 960 s each on 16 vCPUs (AMD EPYC).", "r²SCAN+rVV10 force constants in VASP, 2 runs (133 to 134 atoms): 877 to 886 s each on 16 vCPUs (AMD EPYC).", "r²SCAN+rVV10 elastic constants in VASP, with no result: 566 s on 16 vCPUs (AMD EPYC).", "HSE06 levels in VASP, 4 runs (133 to 134 atoms): 57 to 83 s each on 16 vCPUs (AMD EPYC).", "r²SCAN optical spectrum in VASP, 4 runs (133 to 134 atoms): 210 to 299 s each on 16 vCPUs (AMD EPYC).", "r²SCAN+rVV10 elastic constants in VASP, 4 runs (133 to 134 atoms): 580 to 1,038 s each on 16 vCPUs (AMD EPYC).", "r²SCAN response to a field in VASP, with no result, 2 runs: 45 to 212 s each on 16 vCPUs (AMD EPYC)."]}